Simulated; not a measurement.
{"formula": "La3Co2Al3", "space_group": "C2/m", "property": "Bader charges", "method": {"name": "r²SCAN, with Bader's analysis of the density", "program": "our DFT code", "known_error": "In our tests on over 100 crystals, our DFT code's and VASP's mean charges of an element differed by 0.01 e in the median, and by about 0.3 e at most, in perchlorates, where our DFT code's match a calculation with all the electrons."}, "notes": ["Sites are numbered by element in the order of the structure's list, and are given only where an element's atoms differ by 0.05 e or more.", "A Bader charge is not an oxidation state: in a salt it's usually smaller, and in an alloy it also counts how the atoms share the space.", "Our own script averages the atoms' charges, and gives any maximum of the density on a bond between two like atoms of a non-metal or metalloid to those atoms.", "Electrons between the atoms, as in an electride, count as an atom's unless the density has a maximum there.", "The remaining notes are on the crystal's structure and ground state.", "r²SCAN puts the magnetic metals Cr, Fe and Co too low in energy beside many of their compounds, so one that has been made can seem unstable, most of all where that element is among its competing phases."], "structure": {"cell": {"a": 16.234, "b": 4.485, "c": 4.967, "beta": 99.83}, "sites": [["La", "2a", 0, 0, 0], ["La", "4i", 0.1651, 0, 0.5571], ["Co", "4i", 0.2081, 0, 0.0708], ["Al", "2d", 0, 0.5, 0.5], ["Al", "4i", 0.3526, 0, 0.9735]], "relaxed_in": "r²SCAN", "starting_structure": "a calculated one from the Open Quantum Materials Database"}, "values": {"mean_charges_e": {"La": 1.13, "Co": -1.76, "Al": 0.04}, "charges_of_unlike_sites_e": {"La1": 1.2, "La2": 1.09, "Al1": -1.11, "Al2": 0.62}, "mean_basin_volumes_Å3": {"La": 23.7, "Co": 21.3, "Al": 21.5}}, "ground_state": {"method": "r²SCAN", "program": "our DFT code", "energy_above_hull_meV_per_atom": 60, "magnetic_order": "none"}, "run_times": {"this_property": ["Our DFT code, r²SCAN single point with Bader charges (8 atoms, 540 k-points): 18 s on 16 vCPUs (AMD EPYC)."]}}